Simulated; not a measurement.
{"formula": "Sc3RhC4", "space_group": "Immm", "property": "orbital make-up of the electronic states", "method": {"name": "r²SCAN, with Löwdin's projections of the states", "program": "our DFT code", "known_error": "In our tests on 61 crystals, our DFT code and VASP agreed within 0.05 eV on a centre and 1 point on a share nine times in ten, but another choice of orbitals often changes a share by 10 to 60% of itself, and typically moves a centre by 0.1 eV, or by 0.3 for an early metal's d and 0.7 for a metal's p."}, "notes": ["Our DFT code projects the states on free atoms' orbitals, made orthogonal by Löwdin's method, and our own script averages over energy, so counts and shares are approximate.", "A shell's centre is the mean energy of the middle 80% of its filled states, over all its element's atoms, and its marks are the means around their 10% and 90% points. Its count includes its share of the bonds, so a formally empty shell has one too.", "Energies are from the Fermi level, and states are counted down to −12 eV, or −17 for Sc 3d and C 2p. A shell may have gaps between its marks, so its centre is a mean and needn't be a level. Weight in a distant band can pull a mark far out, and the centre too.", "Densities of states are of both spins, and are converged to about 5%, except beside narrow peaks and in dips. Those at the Fermi level are averaged over about 0.1 eV, so beside a steep edge they take in its tail.", "The rest of the states lies in shells that aren't named, such as most elements' outer s, or in no orbital, as between the atoms. Most metals' empty p shells aren't projected on, so their neighbours' counts and shares take in part of that weight.", "The d shell of Sc is wide enough to take in part of the neighbours' states, so its weight in the filled states and at the Fermi level can be too high.", "The remaining notes are on the crystal's structure and ground state.", "A measured crystal that otherwise matches it is reported with a distortion to a lower symmetry, which the calculated one lacks."], "structure": {"cell": {"a": 3.393, "b": 4.473, "c": 12.209}, "sites": [["Sc", "2a", 0, 0, 0], ["Sc", "4j", 0.5, 0, 0.3108], ["Rh", "2c", 0.5, 0.5, 0], ["C", "8l", 0, 0.3394, 0.3713]], "relaxed_in": "r²SCAN", "starting_structure": "a calculated one from the Materials Project"}, "values": {"filled_shells": {"Sc 3d": {"electrons_per_atom": 1.8, "centre_eV": -3.18, "lower_mark_eV": -9.0, "upper_mark_eV": -0.5}, "Rh 4d": {"electrons_per_atom": 8.0, "centre_eV": -3.41, "lower_mark_eV": -6.2, "upper_mark_eV": -1.4}, "C 2p": {"electrons_per_atom": 3.3, "centre_eV": -4.63, "lower_mark_eV": -9.2, "upper_mark_eV": -1.2}}, "states_at_the_fermi_level_per_eV_per_atom": 0.31, "mean_states_per_eV_per_atom_in_ranges_from_the_fermi_level": {"−1.5 to 0 eV": 0.38, "−0.3 to 0 eV": 0.35, "0 to 0.3 eV": 0.3, "0 to 1.5 eV": 0.33}, "shares_at_the_fermi_level_percent": {"Sc 3d": 41, "C 2p": 37, "Rh 4d": 16, "the rest": 6}, "states_at_the_fermi_level_per_eV_per_atom_of_its_element": {"Sc 3d": 0.34, "Rh 4d": 0.4, "C 2p": 0.22}}, "ground_state": {"method": "r²SCAN", "program": "our DFT code", "energy_above_hull_meV_per_atom": 0, "magnetic_order": "none"}, "notes_on_the_results": {"notes": ["Within 1.5 eV of the Fermi level the density of states, per eV and atom and averaged over about 0.1 eV, is highest (0.52) at −0.90 eV. Within 1.5 eV of the Fermi level it is lowest (0.24) at +0.40 eV."]}, "run_times": {"this_property": ["Our DFT code, r²SCAN single point with density of states (8 atoms, 11×11×11 k-mesh, 20×20×20 k-mesh for the density of states): 27 s on 16 vCPUs (Intel Xeon)."]}}